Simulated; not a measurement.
{"conductor": "CoSi (B20)", "space_group": "P2_13 (198)", "shape": "a free-standing wire along [100]", "atoms_in_the_bare_cut's_repeat": "Co42Si42", "nominal_diameter_nm_at_r²SCAN's_lattice": 1.6, "series": ["The wires of CoSi (B20) along [100]"], "about": "The ballistic conductance counts the channels that are open along the current, with the atoms at rest. It's the most that this perfect periodic structure could pass, with ideal contacts, and isn't a resistivity: a real line conducts far less once it's longer than a mean free path, and roughness can scatter its surface's states most.", "method": "Plane-wave PAW DFT in VASP, in r²SCAN, PBEsol and RPBE, at 450 eV, with the datasets Si and Co, about 11 Å of vacuum and no dipole correction. The structure is r²SCAN's, and in PBEsol and RPBE it's scaled evenly to that method's own bulk volume, without being relaxed again. The self-consistent run, which gives the work function, has a Gaussian smearing of 0.06 eV, and k-points that span 60 Å or more. In its fixed potential we took the bands and their slopes at 54 k-points in r²SCAN, on a mesh that is 3 times as fine near the Fermi level. Our own script then continued each level linearly across its cell of that mesh, found the chemical potential at 300 K, and averaged the number of open channels over the electrons' energies. The bulk's values are calculated likewise, along the same direction. The nominal diameter and cross-section are those of a cylinder that holds the conductor's atoms at the bulk's mean volume for an atom. The excess energy is at 0 K, over as much of the bulk crystal as its atoms make. 1 fΩ m² is 10⁻¹⁵ Ω m², and one quantum is 77.5 µS.", "structure_found_by": "Of the round cuts of about this diameter through the crystal, we took the one that breaks the fewest bonds for its girth and keeps near the formula, by a count of bonds and not by DFT. It keeps r²SCAN's bulk lattice along its axis, in the shortest repeat. PBEsol relaxed all its atoms, both as cut and from a shaken start with no symmetry. The shaken one ended no lower, to within 20 meV, so r²SCAN then relaxed the other. Longer repeats and other packings weren't searched, so it needn't be the lowest form, and a real wire might reconstruct or break up. r²SCAN's relaxation has 0.1 eV of smearing, and k-points that span 40 Å or more. With those it also tried a start with parallel moments and one with mixed signs. The cell is 1.241 eV lower with moments, so it was relaxed again with them, and the other methods start from those. Each method's final run also started from larger moments, whose state is taken, with no further relaxation, if it's over 3 meV lower. Another magnetic order may be lower still.", "tests": "Our sums gave free electrons' exact conductance within 1% in one, two and three dimensions, but they can miscount at a node or a small gap, usually upwards, unless the mesh there is very fine. Several metals' bulk conductances are within about 1% of those that a second code, our DFT code, gave by another method, and CoSi's and CuAl2's within 3%. A finer mesh moved most tested bulks' by at most about 1%. In six wires, of Cu, Ru, Mo, NiAl, CoSi and NbAs, a cutoff of 600 eV, 5 Å more vacuum or denser k-points in the self-consistent run moved r²SCAN's conductance by at most 1.3%, its excess energy by 0.2% and its work function by 0.09 eV (2%). Two other settings matter more. ", "lab_check": "The conductance hasn't been checked against measurements. The work functions missed our check, on 24 clean faces of ten elements, in films of 1.5 nm or more, against Derry, Kern and Worth's recommended values (as arXiv:1902.07811 quotes them). On average r²SCAN's were 0.28 eV (5.9%) off, PBEsol's 0.20 eV (4.2%) and RPBE's 0.41 eV (8.7%), mostly too low, where our mark was 5%. Their changes between faces were 38 to 43% off, against a mark of 35%, though about 89% had the right sign.", "doubts": ["Some of these results are doubtful; see the notes after them."], "results": {"r²SCAN": {"ballistic_conductance_along": {"[100]": {"in_quanta_of_2e2_over_h": 4.38, "per_area_of_the_cross_section_per_fOhm_m2": 0.168, "the_bulk's_per_fOhm_m2": 0.0657, "over_the_bulk's": 2.56, "quanta_with_the_chemical_potential_shifted_by_eV": {"-0.2": 2.91, "-0.1": 2.72, "+0.1": 3.87, "+0.2": 3.07}, "percent_in_the_up_spin": 46, "conductivity_over_the_bulk's_if_all_states_had_one_lifetime": 2.18}}, "density_of_states_at_the_chemical_potential_per_eV_and_atom_of_the_conductor": 0.3, "the_bulk's_density_of_states": 0.141, "work_function_eV": 4.72, "excess_energy_eV_per_atom": 0.38, "excess_energy_per_nominal_surface_J_m2": 2.32, "moments_in_the_atoms'_spheres_muB": {"least": -1.32, "most": 1.37, "sum": 16.77}}, "PBEsol": {"lengths_scaled_by": 1.0007, "ballistic_conductance_along": {"[100]": {"in_quanta_of_2e2_over_h": 3.42, "per_area_of_the_cross_section_per_fOhm_m2": 0.131, "the_bulk's_per_fOhm_m2": 0.0757, "over_the_bulk's": 1.73, "quanta_with_the_chemical_potential_shifted_by_eV": {"-0.2": 3.93, "-0.1": 4.28, "+0.1": 3.22, "+0.2": 3.43}, "percent_in_the_up_spin": 56, "conductivity_over_the_bulk's_if_all_states_had_one_lifetime": 0.662}}, "density_of_states_at_the_chemical_potential_per_eV_and_atom_of_the_conductor": 0.683, "the_bulk's_density_of_states": 0.159, "work_function_eV": 4.78, "excess_energy_eV_per_atom": 0.43, "excess_energy_per_nominal_surface_J_m2": 2.62, "moments_in_the_atoms'_spheres_muB": {"least": -0.23, "most": 0.93, "sum": 3.28}, "another_state_of_the_spins": {"from": "larger starting moments", "the_cell's_energy_over_the_state_above_eV": 0.017, "moments_muB": {"least": -0.21, "most": 0.93, "sum": 3.59}}}, "RPBE": {"lengths_scaled_by": 1.0161, "ballistic_conductance_along": {"[100]": {"in_quanta_of_2e2_over_h": 3.27, "per_area_of_the_cross_section_per_fOhm_m2": 0.122, "the_bulk's_per_fOhm_m2": 0.0754, "over_the_bulk's": 1.61, "quanta_with_the_chemical_potential_shifted_by_eV": {"-0.2": 4.52, "-0.1": 3.77, "+0.1": 3.04, "+0.2": 4.23}, "percent_in_the_up_spin": 47, "conductivity_over_the_bulk's_if_all_states_had_one_lifetime": 0.586}}, "density_of_states_at_the_chemical_potential_per_eV_and_atom_of_the_conductor": 0.622, "the_bulk's_density_of_states": 0.172, "work_function_eV": 4.59, "excess_energy_eV_per_atom": 0.34, "excess_energy_per_nominal_surface_J_m2": 2.01, "moments_in_the_atoms'_spheres_muB": {"least": -0.72, "most": 1.12, "sum": 8.63}}}, "agreement_on_the_conductance_per_area": {"[100]": {"range_across_methods_as_percent_of_their_mean": 33, "it_is": "above the bulk's in every method"}}, "inside_the_wire": {"about": "In r²SCAN. The shares of the conductance along [100] weigh each state by its projections on the atoms' spheres, which favour d orbitals.", "a_bond_joins_atoms_of_the_ideal_cut_within_A": 2.75, "percent_of_the_bulk's_bonds_lost": 15, "mean_change_in_a_bond's_length_percent": -0.4, "widest_distance_across_between_nuclei_A": 15.3, "percent_of_atoms_that_lost_a_bond": 48, "percent_of_the_conductance_on_those": 52}, "structure_in_r²SCAN": {"repeat_A": [[4.3833, 0.0, 0.0]], "currents'_directions": {"[100]": [1.0, 0.0, 0.0]}, "atoms_A": [["Si", 3.687, 5.631, 11.926], ["Co", 2.821, 7.854, 11.964], ["Co", 1.545, 5.675, 11.07], ["Si", 0.677, 7.806, 11.106], ["Co", 0.624, 6.938, 13.244], ["Si", 2.862, 7.001, 9.739], ["Si", 2.869, 6.998, 14.101], ["Si", 1.499, 4.811, 13.305], ["Co", 3.743, 4.755, 9.797], ["Si", 1.505, 9.155, 13.294], ["Co", 3.737, 4.779, 14.165], ["Co", 0.625, 6.958, 8.884], ["Co", 2.832, 3.493, 12.008], ["Co", 3.755, 9.135, 9.791], ["Si", 3.688, 9.975, 11.93], ["Si", 0.681, 3.455, 11.149], ["Co", 3.751, 9.126, 14.182], ["Co", 1.546, 10.04, 11.073], ["Si", 1.48, 4.83, 8.949], ["Co", 1.561, 5.694, 15.424], ["Si", 0.676, 7.825, 15.498], ["Si", 1.503, 9.193, 8.896], ["Co", 0.657, 2.576, 13.269], ["Co", 2.8, 7.86, 7.625], ["Si", 3.68, 5.664, 7.545], ["Si", 3.692, 5.651, 16.306], ["Si", 2.904, 2.609, 9.749], ["Co", 2.795, 7.852, 16.307], ["Si", 2.885, 2.616, 14.12], ["Si", 0.673, 3.455, 15.496], ["Co", 0.614, 11.275, 13.254], ["Co", 1.578, 10.023, 15.381], ["Co", 0.642, 2.578, 8.901], ["Si", 2.872, 11.365, 9.744], ["Si", 2.868, 11.387, 14.17], ["Si", 0.655, 7.836, 6.769], ["Co", 1.531, 5.653, 6.736], ["Co", 2.8, 3.538, 7.669], ["Si", 3.739, 1.254, 11.958], ["Co", 1.58, 1.375, 11.049], ["Si", 3.69, 10.078, 7.419], ["Co", 2.802, 3.56, 16.29], ["Si", 3.689, 9.971, 16.359], ["Co", 0.623, 11.273, 8.926], ["Co", 2.825, 12.18, 12.018], ["Si", 0.69, 12.171, 11.145], ["Co", 0.661, 6.932, 17.582], ["Si", 0.643, 3.37, 6.716], ["Si", 1.527, 4.811, 17.876], ["Co", 1.538, 10.079, 6.707], ["Si", 1.538, 9.088, 17.906], ["Si", 1.544, 0.299, 13.417], ["Co", 1.599, 1.368, 15.444], ["Si", 2.797, 6.937, 5.174], ["Si", 0.691, 12.325, 15.568], ["Si", 2.882, 6.914, 18.487], ["Co", 3.817, 0.438, 9.799], ["Co", 3.772, 0.46, 14.142], ["Co", 3.698, 4.681, 5.464], ["Si", 1.615, 0.369, 8.977], ["Co", 3.688, 9.022, 5.411], ["Co", 3.723, 4.771, 18.422], ["Si", 3.756, 1.141, 7.546], ["Si", 3.756, 1.268, 16.297], ["Co", 2.836, 12.21, 7.659], ["Si", 1.546, 13.638, 13.396], ["Co", 0.635, 2.648, 17.588], ["Co", 3.723, 9.055, 18.445], ["Co", 2.857, 12.078, 16.407], ["Co", 3.815, 13.443, 9.831], ["Co", 3.76, 13.448, 14.093], ["Co", 0.762, 11.193, 17.512], ["Co", 0.593, 6.893, 4.675], ["Co", 1.616, 1.327, 6.849], ["Si", 1.58, 13.56, 8.959], ["Si", 0.664, 12.25, 6.84], ["Co", 2.789, -0.779, 11.832], ["Si", 1.457, 4.835, 4.556], ["Si", 0.612, -0.92, 11.275], ["Si", 2.67, 2.672, 5.394], ["Si", 3.791, 14.349, 11.93], ["Si", 2.831, 2.628, 18.384], ["Si", 1.505, 9.001, 4.688], ["Co", 1.601, 14.273, 11.122]], "their_moments_muB": [0.0, -0.16, -0.15, 0.0, -0.1, -0.01, 0.0, -0.01, 0.15, -0.02, 0.26, -0.03, -0.11, 0.2, -0.01, -0.01, 0.36, 0.34, 0.0, 0.5, -0.01, -0.01, 0.28, 0.07, -0.02, -0.02, -0.01, 0.34, -0.01, -0.01, 0.62, 0.49, 0.8, -0.01, -0.03, -0.01, 0.57, 0.66, -0.01, 0.28, -0.01, 0.38, -0.04, 0.29, 0.56, -0.02, 0.22, -0.02, -0.01, 0.06, -0.02, -0.03, 0.57, 0.0, -0.03, -0.04, 0.4, 0.8, 0.66, -0.05, 0.53, 0.74, 0.0, -0.04, 0.55, -0.01, 0.14, 1.05, 1.32, 0.6, 0.91, 1.37, 0.52, 0.92, -0.04, -0.02, -1.32, 0.01, 0.03, 0.02, -0.05, -0.02, -0.03, 0.67]}, "notes_on_the_results": {"doubts": ["It has moments in r²SCAN, unlike the bulk in these runs. r²SCAN tends to overestimate a metal's moments, so they may be too large or spurious.", "In PBEsol two starts ended in different states of the spins. ", "In PBEsol the density hadn't fully settled after three restarts, which can move the work function by tenths of an eV."]}, "run_times": ["r²SCAN relaxation of a bulk crystal, in VASP, 2 runs (8 atoms): 38 to 70 s each on 16 vCPUs (AMD EPYC).", "r²SCAN bands of a bulk crystal, in VASP (8 atoms): 986 s on 32 vCPUs (Intel Xeon).", "PBEsol relaxation of a bulk crystal, in VASP, 2 runs (8 atoms): 15 to 37 s each on 16 vCPUs (AMD EPYC).", "PBEsol bands of a bulk crystal, in VASP (8 atoms): 560 s on 32 vCPUs (AMD EPYC).", "RPBE relaxation of a bulk crystal, in VASP, 2 runs (8 atoms): 25 to 71 s each on 16 vCPUs (AMD EPYC).", "RPBE bands of a bulk crystal, in VASP (8 atoms): 476 s on 32 vCPUs (Intel Xeon).", "PBEsol relaxation of a wire, in VASP, 2 runs (84 atoms): 4,932 to 6,323 s each on 32 vCPUs (AMD EPYC).", "r²SCAN relaxation of a wire, in VASP, 2 runs (84 atoms): 4,230 to 7,375 s each on 32 vCPUs (AMD EPYC, Intel Xeon).", "r²SCAN single point of a wire, in VASP, 3 runs (84 atoms): 7,882 to 17,972 s each on 32 vCPUs (AMD EPYC, Intel Xeon).", "r²SCAN relaxation of a wire, in VASP, which ended unfinished, 3 runs (84 atoms): 16,550 to 31,112 s each on 32 vCPUs (AMD EPYC, Intel Xeon).", "r²SCAN bands of a wire, in VASP (84 atoms): 42,439 s on 32 vCPUs (AMD EPYC).", "r²SCAN single point of a bulk crystal, in VASP (8 atoms): 192 s on 16 vCPUs (Intel Xeon).", "single point or bands in VASP, with no result as it passed its time limit: 60,004 s on 32 vCPUs (AMD EPYC).", "PBEsol bands of a wire, in VASP (84 atoms): 57,311 s on 32 vCPUs (Intel Xeon).", "PBEsol single point of a wire, in VASP (84 atoms): 17,241 s on 32 vCPUs (Intel Xeon).", "PBEsol single point of a bulk crystal, in VASP (8 atoms): 64 s on 16 vCPUs (AMD EPYC).", "RPBE bands of a wire, in VASP (84 atoms): 26,270 s on 32 vCPUs (AMD EPYC).", "RPBE single point of a wire, in VASP (84 atoms): 8,741 s on 32 vCPUs (AMD EPYC).", "RPBE single point of a bulk crystal, in VASP (8 atoms): 96 s on 16 vCPUs (AMD EPYC)."]}